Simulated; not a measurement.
{"formula": "K2Hg2CdSe4", "space_group": "C2/m", "property": "Bader charges", "method": {"name": "r²SCAN+rVV10, with Bader's analysis of the density", "program": "our DFT code", "known_error": "In our tests on over 100 crystals, our DFT code's and VASP's mean charges of an element differed by 0.01 e in the median, and by about 0.3 e at most, in perchlorates, where our DFT code's match a calculation with all the electrons."}, "notes": ["Sites are numbered by element in the order of the structure's list, and are given only where an element's atoms differ by 0.05 e or more.", "A Bader charge is not an oxidation state: in a salt it's usually smaller, and in an alloy it also counts how the atoms share the space.", "Our own script averages the atoms' charges, and gives any maximum of the density on a bond between two like atoms of a non-metal or metalloid to those atoms.", "The values leave out spin–orbit coupling.", "The remaining notes are on the crystal's structure and ground state.", "Without spin–orbit coupling, a narrow gap in r²SCAN+rVV10 of a compound of Sb, Te, Hg or Tl can be too wide as well as too narrow."], "values": {"mean_charges_e": {"K": 0.82, "Hg": 0.35, "Cd": 0.86, "Se": -0.8}, "charges_of_unlike_sites_e": {"Se1": -0.75, "Se2": -0.85}, "mean_basin_volumes_Å3": {"K": 21.7, "Hg": 24.3, "Cd": 19.3, "Se": 34.6}}, "structure": {"cell": {"a": 16.705, "b": 4.133, "c": 7.605, "beta": 107.91}, "sites": [["K", "4i", 0.1229, 0, 0.5501], ["Hg", "4i", 0.3348, 0, 0.9955], ["Cd", "2a", 0, 0, 0], ["Se", "4i", 0.2206, 0, 0.2261], ["Se", "4i", 0.4852, 0, 0.2352]], "relaxed_in": "r²SCAN+rVV10", "starting_structure": "a calculated one from the Alexandria database"}, "ground_state": {"method": "r²SCAN+rVV10", "program": "our DFT code", "energy_above_hull_meV_per_atom": 45, "magnetic_order": "none"}, "run_times": {"this_property": ["Our DFT code, r²SCAN+rVV10 single point with Bader charges (9 atoms, 160 k-points): 40 s on 4 vCPUs (Intel Xeon)."]}}